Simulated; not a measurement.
{"formula": "TlCuMnCl5", "space_group": "C2/c", "property": "relaxed structure and formation energy", "method": {"name": "r²SCAN+U+rVV10 (U = 1.7 eV on Mn)", "program": "our DFT code", "known_error": "On oxides and halides with a U in our tests, it missed measured formation enthalpies by 0.03 eV per atom and volumes by 2% on average. Its competing phases and elements may have used any of our builds. Put on one zero, their energies agreed within 0.13 meV per atom in nine of ten, but about one magnetic run in fifty ended in another state."}, "notes": ["A learned potential took the relaxation's first steps, and DFT finished it. No distortion of lower symmetry was looked for, except any that an order of spins or orbitals brings, so the crystal may be unstable against one.", "The values with spin–orbit coupling rest on a further run, with no atom moved and the spins started along c. All the others leave it out. In our tests on six compounds, our DFT code and VASP differed by 0.01 eV per atom on average in the coupling's effect on the formation energy.", "The hull is built from a list of measured and predicted phases of these elements, in the same method. Most of those were relaxed by a learned potential and then loosely by DFT, which in a few left the potential's cell as it was.", "The energies of the metals with a U, and of O₂, F₂ and Cl₂, each have a shift that is fitted to measured formation enthalpies.", "A label such as Cl1 counts that element's sites, in the structure's order.", "The formation energy is relative to hcp Tl, fcc Cu, Mn's fitted energy and Cl₂'s fitted energy.", "Our list of phases has no other structure of this formula, so none was compared.", "r²SCAN binds monovalent Cu in halides too weakly against divalent Cu and the metal, by 0.3 to 0.5 eV for each Cu atom in our tests against measurement. So it makes the real CuCl, CuBr and CuI unstable, and halides with less Cu too stable.", "r²SCAN+U+rVV10 can choose the wrong magnetic order, or give one to a crystal that really has none."], "caution": "Some of these results are doubtful; see the notes after them.", "values": {"formation_energy_eV_per_atom": -1.135, "energy_above_hull_meV_per_atom": 63, "band_gap_eV": 0.09, "gap_is_direct": false, "least_direct_gap_eV": 0.22, "density_g_per_cm3": 4.17, "volume_Å3_per_atom": 24.91, "magnetic_order": "ferrimagnetic", "kind_of_order_is_decided_in_this_method": true, "net_moment_μB_per_formula_unit": 4.0, "formation_energy_with_spin_orbit_eV_per_atom": -1.112, "band_gap_with_spin_orbit_eV": 0.09, "dimensions_of_bonding": 3, "is_polar": false, "nearest_neighbours_Å": {"Cu–Cl": 2.26, "Mn–Cl": 2.43, "Tl–Cl": 3.14}, "neighbours": {"Tl": "7 Cl (3 at 3.14, 2 at 3.18 and 2 at 3.35 Å) [2 more Cl at 3.77 Å]", "Cu": "4 Cl at 2.26 Å [CuCl₄, with angles of 97, 102, 103 and 131°]", "Mn": "6 Cl (2 at 2.43, 2 at 2.55 and 2 at 2.57 Å) [MnCl₆ octahedron, angles 85 to 95°]", "Cl1": "2 Mn at 2.43 Å (140° apart) and 1 Tl at 3.14 Å", "Cl2": "1 Cu at 2.26 Å, 1 Mn at 2.57 Å (Cu–Cl–Mn 136°) and 2 Tl at 3.14 and 3.35 Å", "Cl3": "1 Cu at 2.26 Å, 1 Mn at 2.55 Å (Cu–Cl–Mn 128°) and 1 Tl at 3.18 Å"}, "lowest_mixture_of_other_formulas": [{"formula": "TlMnCl3", "space_group": "Pnma", "share_of_atoms": 0.625, "formation_energy_eV_per_atom": -1.48, "structure_is_from": "the Materials Project"}, {"formula": "CuCl2", "space_group": "C2/m", "share_of_atoms": 0.375, "formation_energy_eV_per_atom": -0.73, "structure_is_from": "the Materials Project"}], "energy_above_that_mixture_meV_per_atom": 63}, "structure": {"cell": {"a": 7.861, "b": 11.847, "c": 9.138, "beta": 110.49}, "sites": [["Tl", "4e", 0, 0.3344, 0.25], ["Cu", "4e", 0, 0.6758, 0.25], ["Mn", "4a", 0, 0, 0], ["Cl", "4e", 0, 0.0696, 0.25], ["Cl", "8f", 0.0793, 0.2042, 0.5932], ["Cl", "8f", 0.1697, 0.4425, 0.9383]], "relaxed_in": "r²SCAN+U+rVV10 (U = 1.7 eV on Mn)", "before_relaxation": {"source": "a calculated one from the Alexandria database", "space_group": "C2/c", "cell": {"a": 8.491, "b": 11.456, "c": 9.336, "beta": 113.1}, "sites": [["Tl", "4e", 0, 0.3359, 0.25], ["Cu", "4e", 0, 0.69, 0.25], ["Mn", "4a", 0, 0, 0], ["Cl", "4e", 0, 0.0577, 0.25], ["Cl", "8f", 0.0912, 0.1983, 0.5923], ["Cl", "8f", 0.2024, 0.4345, 0.9208]]}}, "notes_on_the_results": {"notes": ["Through its 7 Cl, Tl shares edges with 2 Tl, 1 Cu and 4 Mn, and corners with 4 Cu. Through its 4 Cl, Cu shares an edge with 1 Tl, and corners with 4 Tl and 4 Mn. Through its 6 Cl, Mn shares edges with 4 Tl, and corners with 4 Cu and 2 Mn (Mn–Cl–Mn 140°).", "Occupations of the d shells' natural orbitals, out of 1 for each spin, with U = 1.7 eV on Mn: Mn, majority 1.00 × 3, 0.98, 0.95 and minority 0.11, 0.09, 0.03 × 3.", "The electrons with a U may settle in several states, and this is the lowest that a search found in this cell.", "The band gap is indirect, from a point near k = (0.45, 0.11, −0.04) to a point near k = (0.05, 1, −0.37). Both edges of the gap belong to the majority spin. The least direct gap within one spin lies at the zone-boundary point k = (0.5, 0.5, 0). Here k is in the reciprocal axes of the conventional cell.", "Spin–orbit coupling changes the gap by at most a third, and on average narrows the direct gaps by under a third of the least one, so the bands are taken not to be inverted by it.", "The crystal has moments on Cu, which has no U, and in our tests on such compounds so narrow a gap in r²SCAN+U+rVV10 was typically a seventh of HSE06's."]}, "run_times": {"relaxation_and_ground_state": ["The learned potential PET-OMat, first guess at the structure, which DFT may not use (16 atoms): 10 s on 4 vCPUs (Intel Xeon).", "Our DFT code, r²SCAN+U+rVV10 single point (16 atoms, 24 k-points, spin-polarised): 80 s on 4 vCPUs (Intel Xeon).", "Our DFT code, r²SCAN+U+rVV10 single point, 3 runs (spin-polarised, light settings): from 19 s (16 atoms, 48 k-points) to 31 s (32 atoms, 24 k-points) on 16 vCPUs, summing to 78 s.", "Our DFT code, r²SCAN+U+rVV10 search for the lowest filling of the orbitals, 2 runs (16 atoms, spin-polarised, light settings): 25 s (8 k-points) and 32 s (9 k-points) on 4 vCPUs (Intel Xeon).", "Our DFT code, r²SCAN+U+rVV10 single point, 3 runs (16 atoms, spin-polarised): from 10 s (16 k-points, light settings) to 19 s (24 k-points) on 4 vCPUs (Intel Xeon), summing to 39 s.", "Our DFT code, r²SCAN+U+rVV10 single point, 29 runs (spin-polarised): from 5 s (16 atoms, 30 k-points, light settings) to 59 s (64 atoms, 12 k-points, light settings) on 16 vCPUs, summing to 9.4 min.", "Our DFT code, r²SCAN+U+rVV10 relaxation, 6 runs (spin-polarised): from 11 s (16 atoms, 96 k-points, 2 steps) to 1.7 min (32 atoms, 48 k-points, 2 steps) on 16 vCPUs, summing to 3.9 min.", "Our DFT code, r²SCAN+U+rVV10 single point with band energies, 5 runs (16 atoms, spin-polarised): from 9 s (96 k-points, bands at 15 k-points) to 19 s (96 k-points, bands at 116 k-points) on 16 vCPUs, summing to 70 s.", "Our DFT code, r²SCAN+U+rVV10+SOC single point with band energies, 2 runs (16 atoms, 30 k-points): 62 s (with a search for the band edges over many further k-points) and 2.4 min (bands at 18 k-points) on 16 vCPUs (Intel Xeon).", "Together these used 5.3 vCPU-hours."]}}